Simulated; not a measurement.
{"what": "the Ga 2p, O 1s and Si 2p XPS lines at a defect", "defect": "a dangling bond on Ga, backed by three N", "passivant": "H", "place": "0.7 Å into the GaN from interface 1, the Ga face, (0001), of GaN under SiO₂", "stack": "SiO₂ on the polar faces of GaN", "series": ["XPS lines: one dangling bond's passivants (at H155, a dangling bond on Ga, backed by three N) in a stack of SiO₂ on the polar faces of GaN, by the passivant"], "model": "The clean cell has 266 atoms and is 11.5 × 11.5 Å in the plane. It repeats 12 Å of GaN and 13 Å of amorphous SiO₂, with no vacuum. In the plane the GaN has r²SCAN's lattice constant (a = 3.184 Å). The film is one small, fully bonded network of about 2.3 g/cm³, which stands in for the glass. Interface 1 has 12 Ga–O bonds to the film. Interface 2 has seven N–Si and four N–Ga bonds to the film, with four Ga atoms in the film beside it. Both faces' bonding was chosen by counting electrons, to fill every bond and to offset the crystal's polarisation. The cell has one threefold Ga atom and three threefold O atoms. The cell is one of 48 networks that were annealed by switching bonds under a model of springs, with six H atoms on chosen sorts of site. The learned potential PET-MAD relaxed the lowest, and r²SCAN chose among eight for a low energy, a clean gap, a small field in the channel and a usual density. The cell was aged until 47 anneals and pushes with PET-MAD proposed nothing that r²SCAN put 0.01 eV lower. r²SCAN then relaxed its atoms and its period. A real interface has many local structures, and this is only one.", "method": "XPS binding energies by ΔSCF in VASP 6.6.1, with plane waves to 420 eV and PAW potentials, in the screened hybrid HSE06, the meta-GGA r²SCAN and the GGA PBEsol, each self-consistent. A binding energy is the total energy with one core electron taken from one atom, less the ground state's, with the atoms held. The valence electrons relax about the hole. The hole is spherical and has no spin, and the other core electrons are frozen, so there are no multiplets, spin–orbit splittings, satellites or widths. The structures were relaxed beforehand in our DFT code's HSE06. The runs have the one k-point (¼, ¼, ¼). The electron leaves the cell, and the hole's periodic images are removed by this study's own solution of Komsa and Pasquarello's model, with the layers' calculated optical permittivities. That leaves a lone hole at its nearest interface, with the thick layer on each side going on for ever, and with any layer of under 8.5 Å between them as it is. No layer has free carriers. The defect has the lowest form that a search found near its site, from starts that were built by rule or proposed by learned potentials. It's named as it was built, and its bonds show what it became. Only a few of the added and near atoms have a hole. Most near ones were picked for a bond to an added atom or for the largest change of their potential in our DFT code, so they aren't typical. Each charge has the spin that a search for lower electronic states found in our DFT code, and keeps it with the hole. Of the charges that stayed at the defect, those given are up to three that HSE06 has lowest as the Fermi level crosses the gap of GaN, with the one at its top, and the neutral one of a bare O vacancy. None under −4 was tried, and those over +4 only for some impurities and added protons. The defect's own images are removed by that model too, with static permittivities, and its cell is lined up with the clean stack at the far atoms. The PAW files are Ga_d, H, N, O and Si_GW. VASP's warning from BRMIX comes once, as a charged cell's run starts from neutral atoms' densities, and is harmless there. Where mixing didn't settle, a run went on by direct minimisation, and any error from FEXCP is that first try's.", "known_errors": "Against measurements, this study's HSE06 values (r²SCAN's at metals) were off on average by 0.32 eV (28.4%) in 55 shifts of atoms at interfaces or defects (with the right sign in 50 of the 51 of 0.3 eV or more), 0.33 eV (12.1%) in 16 shifts between layers (with the right sign in 16 of the 16 of 0.3 eV or more) and 0.42 eV (42% of a typical shift of 1 eV) in 38 lines counted from another element's or from a metal's Fermi level. Our marks are 25% with nine right signs in ten for each of the first two groups, and 0.5 eV for the third. By those, the first misses. Without GeO₂'s values, whose miss led us to change Ge's PAW file, the first group was 0.29 eV (26.6%) off, and the first misses. 49 more measured values have no calculated one. A measured peak's assignment to a bonding is itself often inferred, and some were measured on another shell, as Ga's and Ge's 3d. Of the shifts in the first two groups, Ga's 6 were 0.39 eV (55%) off, too small; O's 12 were 0.50 eV (32.1%) off; Si's 36 were 0.20 eV (10.8%) off. As a test of the frozen core, HSE06's shifts between gas molecules were set against all-electron ΔSCF in PySCF: Ga 2p was, on average over 2 shifts, 0.08 eV (5%) too large; O 1s was, on average over 15 shifts, 0.02 eV (1%) off; Si 2p was, on average over 5 shifts, 0.26 eV (12%) too large. In r²SCAN, a cell of twice the area moved six shifts in three clean stacks by up to 0.04 eV (4% of a shift of 1 eV), and a 4 × 4 mesh of k-points by up to 0.01. A shift between two layers includes this model's interface dipole. Its error can only be judged from the band offsets, which have the functional's own error too. In our DFT code's HSE06 its barrier for holes from GaN into amorphous SiO₂, at its (0001) face, is 1.16 eV (53%) under the median of 4 laboratories' measurements, which span 1.4 eV. In our DFT code's HSE06 its barrier for holes from GaN into amorphous SiO₂, at its (000-1) face, is 1.60 eV (60%) under the median of 2 laboratories' measurements, which span 1.1 eV. Over this study's defects the size checks average 0.02, 0.03 and 0.07 eV at charges 0, ±1 and ±2 (about 9, 3 and 6% of the initial-state changes), though far-reaching forms have none. At ±3 and ±4, where few have one, the correction for the defect's images averages 0.4 eV (25%). No higher charge has one, so those are the least sure. ", "notes": ["With the defect in charge +2, the defect has rebonded, and left the site at which it was built; the passivant has left the defect's own atoms, and bonds to O219; the stack's own bond Ga141–H155 has broken."], "conventions": "A shift is positive where the binding energy is higher, and counts from a layer's mean line in the clean stack: Ga 2p from that of the GaN and O 1s and Si 2p from that of the amorphous SiO₂. A mean line is that of the layer's regular inner atoms, with their mean initial state and the mean screening of up to three of them. A shift's initial-state part is that of the core's Kohn–Sham level in the ground state, and its final-state part is the rest, which comes from how the hole is screened. Each binding energy is calculated as a difference from the same line in a gas, and put on an absolute scale by the measured O 1s at 539.9 eV in H₂O (as given in Huang, J. Chem. Theory Comput., 20, 7990, 2024) and Si 2p at 107.3 eV in SiH₄ (as given in Ozaki, arXiv:1607.05544, 2016). A shift uses no measured value. The valence edge of GaN is its bulk's, at the layer's middle in the clean stack, in each functional's own bands, and a crystal's includes spin–orbit coupling. Its distance from this cell's last filled level is our DFT code's, with r²SCAN's for PBEsol. A measurement from the Fermi level is higher by that level's height over the edge. An IAO charge is an atom's charge in our DFT code's intrinsic atomic orbitals, in HSE06, without the hole. Atoms keep their numbers in the clean stack. A depth counts from the plane that divides two layers, which an interface's own atoms can lie on either side of. Interface 1 is the Ga face, (0001), of GaN under SiO₂. Interface 2 is the N face, (000-1), of GaN under SiO₂. Added atoms follow the last. A change is an atom's binding energy with the defect, less its own in the clean stack. Places in Å count from the defect's centre, with z across the layers.", "mean_lines_of_the_clean_stack": [{"line": "Ga 2p", "layer": "GaN", "inner_atoms": 45, "of_which_a_hole_counts_in_the_mean": 1, "shift_eV": "the zero", "Ga 2p binding energy from the valence edge of GaN, less that of gaseous GaCl₃ from the vacuum, eV": {"HSE06": -11.11, "r²SCAN": -10.52, "PBEsol": -10.16}, "standard_deviation_of_their_initial_state_shifts_in_PBEsol_eV": 0.11, "slope_of_the_layer's_initial_state_shifts_along_z_in_PBEsol_eV_per_nm": -0.02, "part of the line that is screening by the other layers, in the continuum model, eV": 0.05}, {"line": "Si 2p", "layer": "amorphous SiO₂", "inner_atoms": 19, "of_which_a_hole_counts_in_the_mean": 3, "shift_eV": "the zero", "Si 2p binding energy from the valence edge of GaN, eV": {"HSE06": 100.65, "r²SCAN": 101.21, "PBEsol": 101.28}, "standard_deviation_of_their_initial_state_shifts_in_PBEsol_eV": 0.14, "slope_of_the_layer's_initial_state_shifts_along_z_in_PBEsol_eV_per_nm": 0.08, "part of the line that is screening by the other layers, in the continuum model, eV": -0.13}, {"line": "O 1s", "layer": "amorphous SiO₂", "inner_atoms": 36, "of_which_a_hole_counts_in_the_mean": 3, "shift_eV": "the zero", "O 1s binding energy from the valence edge of GaN, eV": {"HSE06": 529.62, "r²SCAN": 530.25, "PBEsol": 530.56}, "standard_deviation_of_their_initial_state_shifts_in_PBEsol_eV": 0.16, "slope_of_the_layer's_initial_state_shifts_along_z_in_PBEsol_eV_per_nm": 0.08, "part of the line that is screening by the other layers, in the continuum model, eV": -0.13}], "the_same_atoms_in_the_clean_stack": [{"atom": "Ga141", "place": "0.7 Å into the GaN from interface 1", "bonds_angstrom": {"H155": 1.531, "N125": 1.94, "N123": 1.964, "N126": 1.987}, "iao_charge": 0.65, "Ga 2p shift, eV": {"HSE06": -0.6, "r²SCAN": -0.56, "PBEsol": -0.55}, "parts_of_PBEsol's_shift_eV": {"initial_state": -0.6, "final_state": 0.05}}, {"atom": "O219", "place": "2.5 Å into the amorphous SiO₂ from interface 1", "bonds_angstrom": {"Si197": 1.614, "Si178": 1.615}, "bond_angles_degrees": [172], "iao_charge": -0.93, "O 1s shift, eV": {"HSE06": -0.52, "r²SCAN": -0.53, "PBEsol": -0.53}, "parts_of_PBEsol's_shift_eV": {"initial_state": -0.25, "final_state": -0.28}}, {"atom": "Si178", "place": "2.5 Å into the amorphous SiO₂ from interface 1", "bonds_angstrom": {"O154": 1.597, "O223": 1.604, "O219": 1.615, "O263": 1.629}, "iao_charge": 1.82, "Si 2p shift, eV": {"HSE06": -0.59, "r²SCAN": -0.61, "PBEsol": -0.6}, "parts_of_PBEsol's_shift_eV": {"initial_state": -0.39, "final_state": -0.21}}], "with_the_defect": [{"charge": "+2", "net_spin_moment_mu_B": 0, "Fermi levels at which our DFT code's HSE06 has it lowest of the charges that stayed at the defect, in eV over the valence edge of GaN where that layer comes nearest, in a gap of 3.21 eV": [0.0, 1.6], "place": "1.1 Å into the amorphous SiO₂ from interface 1", "new_bonds_angstrom": {"H155–O219": 0.97}, "broken_bonds_angstrom": {"Ga141–H155": 4.59}, "atoms_with_a_hole": [{"atom": "Ga141", "which": "2.3 Å from the defect's centre", "place": "1.2 Å into the GaN from interface 1", "bonds_angstrom": {"N125": 1.848, "N123": 1.854, "N126": 1.873}, "bond_angles_degrees": [116, 118, 119], "iao_charge": 0.97, "Ga 2p shift, eV": {"HSE06": 1.68, "r²SCAN": 1.57, "PBEsol": 1.48}, "parts_of_PBEsol's_shift_eV": {"initial_state": 1.51, "final_state": -0.03}, "change_eV": {"HSE06": 2.28, "r²SCAN": 2.13, "PBEsol": 2.03}, "parts_of_PBEsol's_change_eV": {"initial_state": 2.11, "final_state": -0.08}}, {"atom": "O219", "which": "1.9 Å from the defect's centre", "place": "2.8 Å into the amorphous SiO₂ from interface 1", "bonds_angstrom": {"H155": 0.971, "Si178": 1.777, "Si197": 1.779}, "bond_angles_degrees": [105, 105, 149], "iao_charge": -0.76, "O 1s shift, eV": {"HSE06": 4.02, "r²SCAN": 3.92, "PBEsol": 3.7}, "parts_of_PBEsol's_shift_eV": {"initial_state": 3.64, "final_state": 0.06}, "change_eV": {"HSE06": 4.54, "r²SCAN": 4.45, "PBEsol": 4.23}, "parts_of_PBEsol's_change_eV": {"initial_state": 3.9, "final_state": 0.33}}, {"atom": "Si178", "which": "2.7 Å from the defect's centre", "place": "2.5 Å into the amorphous SiO₂ from interface 1", "bonds_angstrom": {"O223": 1.576, "O154": 1.576, "O263": 1.594, "O219": 1.777}, "iao_charge": 1.83, "Si 2p shift, eV": {"HSE06": 1.37, "r²SCAN": 1.29, "PBEsol": 1.18}, "parts_of_PBEsol's_shift_eV": {"initial_state": 1.43, "final_state": -0.25}, "change_eV": {"HSE06": 1.96, "r²SCAN": 1.89, "PBEsol": 1.79}, "parts_of_PBEsol's_change_eV": {"initial_state": 1.82, "final_state": -0.03}}], "near_atoms_angstrom": {"O219": [0.72, 0.56, 1.69], "Ga141": [-0.04, -0.22, -2.29], "H155": [0.04, 0.22, 2.29], "O154": [-0.49, 2.3, 0.02], "Si197": [1.93, -0.74, 1.59], "Si178": [0.28, 2.25, 1.4], "O259": [0.85, -1.94, 1.71], "N126": [0.42, 1.58, -2.53], "N125": [1.27, -1.5, -2.49], "N123": [-1.76, -0.74, -2.71], "Ga143": [2.96, -0.96, -1.66], "Ga149": [-3.12, 0.36, -1.93], "O223": [-0.57, 2.47, 2.71], "O250": [2.78, -0.56, 2.95], "Ga111": [0.39, 1.58, -4.54], "Ga110": [1.29, -1.52, -4.49], "O218": [-1.43, 0.88, 4.62], "Ga108": [-1.83, -0.75, -4.63], "N96": [-0.03, -0.22, -5.12]}, "PBEsol's initial-state changes of the near atoms' lines, with no hole, eV": {"O219 1s": 3.9, "Ga141 2p": 2.11, "O154 1s": 1.5, "Si197 2p": 1.83, "Si178 2p": 1.82, "O259 1s": 1.48, "N126 1s": 1.22, "N125 1s": 1.28, "N123 1s": 1.31, "Ga143 2p": 1.08, "Ga149 2p": 0.85, "O223 1s": 1.45, "O250 1s": 1.45, "Ga111 2p": 0.87, "Ga110 2p": 0.91, "O218 1s": 1.04, "Ga108 2p": 0.9, "N96 1s": 0.88}}], "agreement_of_the_functionals_on_the_changes": {"margin": 0.1, "all methods": {"on_each_atom's_sign": {"agree": 3, "disagree": 0}, "on_each_pair's_order": {"agree": 3, "disagree": 0}}, "r²SCAN against HSE06": {"on_each_atom's_sign": {"agree": 3, "disagree": 0}, "on_each_pair's_order": {"agree": 3, "disagree": 0}, "mean_difference": -0.103, "mean_absolute_difference_as_percent_of_the_mean_size": 3.5, "mean_absolute_difference_in_changes_between_atoms_as_percent_of_their_mean_size": 3.1}, "PBEsol against HSE06": {"on_each_atom's_sign": {"agree": 3, "disagree": 0}, "on_each_pair's_order": {"agree": 3, "disagree": 0}, "mean_difference": -0.243, "mean_absolute_difference_as_percent_of_the_mean_size": 8.3, "mean_absolute_difference_in_changes_between_atoms_as_percent_of_their_mean_size": 5.4}}, "median minutes for one hole on 32 CPUs, with each functional starting from the last one's orbitals": {"PBEsol": 6.6, "r²SCAN": 6.4, "HSE06": 54.0}, "run_times": ["single points of the ground state in VASP, in PBEsol, then r²SCAN, then HSE06, 2 runs (266 atoms): 4,218 to 5,238 s each on 32 vCPUs (AMD EPYC, Intel Xeon).", "single points with a core hole in VASP, in PBEsol, then r²SCAN, then HSE06, 13 runs (266 atoms): 2,601 to 5,463 s each on 32 vCPUs (AMD EPYC, Intel Xeon)."]}